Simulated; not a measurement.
{"formula": "Mg3Ga", "space_group": "P6_3/mmc", "property": "electric field gradients and quadrupole couplings", "method": {"name": "r²SCAN", "program": "dft", "known_error": "In our tests on 74 crystals, 83 quadrupole couplings of various elements lay typically 10% from the measured ones, and within 25% four times in five, though small ones can be far off."}, "notes": ["The gradients are for atoms at rest. Vzz is the tensor's principal value of largest size. A coupling is the size of eQVzz/h, for the isotope's tabulated quadrupole moment Q (Stone, IAEA, INDC(NDS)-0833, 2021)."], "caution": "Some of these results are doubtful; see the notes after them.", "structure": {"cell": {"a": 6.109, "c": 4.955}, "sites": [["Mg", "6h", 0.8303, 0.6606, 0.25], ["Ga", "2c", "1/3", "2/3", 0.25]], "relaxed_in": "r²SCAN", "starting_structure": "a calculated one from the Alexandria database"}, "values": {"sites": {"Mg": {"Vzz_1e21_V_per_m2": -0.31, "asymmetry": 0.21, "isotope": "25Mg", "quadrupole_coupling_size_MHz": 1.51, "highest_NQR_line_MHz": 0.449}, "Ga": {"Vzz_1e21_V_per_m2": -0.12, "asymmetry": 0.0, "Vzz_axis": "along c", "isotope": "69Ga", "quadrupole_coupling_size_MHz": 0.502, "highest_NQR_line_MHz": 0.251}}}, "ground_state": {"method": "r²SCAN", "program": "dft", "energy_above_hull_meV_per_atom": 36, "magnetic_order": "none"}, "notes_on_the_results": {"notes": ["At Ga, a coarser mesh of k-points changes the gradient by 10%.", "By Löwdin's projections, Ga's p orbital along the axis of Vzz holds 1.23 electrons, and the two across it 1.21 each on average. These counts move charge from anions to cations, so they compare only between sites with like neighbours, and to about 0.03 electron. In our tests an imbalance of under 0.2 electron followed the gradient poorly.", "At Mg, a coarser mesh of k-points may change the gradient by up to a quarter, or by 0.04 × 10²¹ V/m² where it is small."]}, "run_times": {"this_property": ["r²SCAN single point with electric field gradients (8 atoms, 3,332 k-points): 13 s on 16 vCPUs (Intel Xeon).", "r²SCAN single point with electric field gradients (8 atoms, 1,573 k-points): 34 s on 4 vCPUs (Intel Xeon).", "r²SCAN single point (8 atoms, 640 k-points): 19 s on 4 vCPUs (Intel Xeon).", "Together these used 7.0 vCPU-minutes."]}}